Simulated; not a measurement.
{"formula": "ZnGa2Se4", "space_group": "P-42m", "property": "point defect", "of": {"defect": "Zn vacancy"}, "method": {"name": "HSE06 supercell at one k-point, with the atoms held where r²SCAN left them after a search in PBEsol, and corrected for its size", "program": "VASP 6.6.1, with our DFT code for the band gap and the permittivities, and pydefect 0.10.1 for the correction", "known_error": "This sort of defect wasn't checked systematically, but donors' levels deeper than 0.1 eV were 0.3 eV from measured ones on average, and anion vacancies' 0.5 eV; it binds localised holes less deeply than our study in r²SCAN, by up to 2 eV in the widest gaps."}, "notes": ["Charges from +2 to −2 were calculated, in a supercell of 56 atoms whose images lie 11.3 Å apart. There, at one mean-value k-point, away from Γ, VASP relaxed 26 defect structures with PBEsol, and then, with r²SCAN, the best at each charge that the defect held. A relaxation stops, often at its first step in the second functional, once it is predicted to gain under 4 meV more in the first or 8 meV in the second, and that gain is counted. One that runs out of steps may have up to 50 meV left. The size correction (after Kumagai and Oba) uses a static permittivity of 9.9 to 10.2 by axis.", "VASP then ran HSE06 on six of the defect's structures and on the perfect cell, with the atoms held. Those are the states that were stable in r²SCAN or might become so, and the hybrid hasn't tested any other charge. The valence-band top is the perfect cell's highest level, moved by r²SCAN's step from its k-point to the true top, and the gap of 2.2 eV is HSE06's by our DFT code.", "At a charge of 0 or above, the vacancy's holes can bond the anions around it in many ways. So further starting structures brought those anions together, or moved one towards the empty site. The most promising new structures, if any, were also relaxed in r²SCAN, and count where it finds them clearly lower. A still lower one isn't ruled out.", "The remaining notes are on the crystal's structure and ground state.", "The gap in r²SCAN is typically 20 to 30% too narrow, by our tests."], "caution": "Some of these results are doubtful; see the notes after them.", "structure": {"cell": {"a": 5.463, "c": 5.635}, "sites": [["Zn", "1a", 0, 0, 0], ["Ga", "2f", 0.5, 0, 0.5], ["Se", "4n", 0.2659, 0.2659, 0.2394]], "relaxed_in": "r²SCAN", "starting_structure": "a calculated one from the Alexandria database"}, "values": {"host_band_gap_eV": 2.17, "stable_charges": [2, 1, 0, -1, -2], "transition_levels": [{"charges": "+2/+1", "above_valence_band_eV": 0.64, "below_conduction_band_eV": 1.53}, {"charges": "+1/0", "above_valence_band_eV": 0.66, "below_conduction_band_eV": 1.52}, {"charges": "0/-1", "above_valence_band_eV": 1.13, "below_conduction_band_eV": 1.04}, {"charges": "-1/-2", "above_valence_band_eV": 1.28, "below_conduction_band_eV": 0.89}]}, "ground_state": {"method": "r²SCAN", "program": "our DFT code", "energy_above_hull_meV_per_atom": 9, "magnetic_order": "none"}, "notes_on_the_results": {"notes": ["As the Fermi level rises through the gap, the defect's charge goes from +2 to +1, then 0, then −1, then −2. (+2/+1) lies 0.64 eV above the valence-band top and 1.53 eV below the conduction-band bottom. (+1/0) lies 0.66 eV above the valence-band top and 1.52 eV below the conduction-band bottom. (0/−1) lies 1.13 eV above the valence-band top and 1.04 eV below the conduction-band bottom. (−1/−2) lies 1.28 eV above the valence-band top and 0.89 eV below the conduction-band bottom.", "Counting from the valence-band top, the study from r²SCAN's energies, in the same gap, has (+2/+1) at 0.41 eV; (+1/0) at 0.60 eV; (0/−1) unsettled at 0.72 eV; (−1/−2) at 1.43 eV. That study's energy at a charge of −1 isn't plain r²SCAN's, whose self-interaction tends to spread a carrier. The trapped hole's energy is taken from its orbital, as calculated in the same structure without that carrier.", "At a charge of −2, its 4 nearest Se (at first 2.46 Å away) move about 0.1 Å inwards. At a charge of −1, with one unpaired electron and 87% of the atoms' spin on two Se, its 4 nearest Se (at first 2.46 Å away) move by 0.1 to 0.3 Å inwards. At a charge of 0, its 4 nearest Se (at first 2.46 Å away) move by 0.1 to 0.5 Å inwards, and two Se have formed a bond of 2.43 Å. At a charge of +1, with one unpaired electron and 90% of the atoms' spin on two Se, its 4 nearest Se (at first 2.46 Å away) move about 0.4 Å inwards, and two Se have formed a bond of 2.43 Å. At a charge of +2, its 4 nearest Se (at first 2.46 Å away) move about 0.45 Å inwards, and 4 atoms have between them formed 2 Se–Se bonds of 2.42 Å.", "With self-interaction taken out, the study in r²SCAN traps a hole 1.43 eV from the valence-band top, at a charge of −1. Methods can differ by half an eV or more on such a carrier, even on one structure.", "In r²SCAN another spin lay about as low at a charge of 0. The hybrid wasn't run with that spin, so such a charge may be more stable than it seems here.", "The charges +1 and −1 are stable by 0.08 eV at most, which is within this method's error, so they may not all be stable.", "The remaining notes are on the crystal's structure and ground state.", "The crystal lies 9 meV per atom above another structure of this formula, one from the Materials Project in space group I-4."]}, "run_times": {"this_property": ["Our DFT code, r²SCAN single point (7 atoms, 54 k-points): 7 s on 4 vCPUs (Intel Xeon).", "Our DFT code, HSE06 single point with band energies, 2 runs (7 atoms, 54 k-points, bands at 1 k-point): 20 to 42 s each on 16 vCPUs.", "Our DFT code, r²SCAN single point with band energies (7 atoms, 108 k-points, bands at 4 k-points): 8 s on 4 vCPUs (Intel Xeon).", "Our DFT code, r²SCAN DFPT Γ-point phonons, permittivity and Born charges with their ground state (7 atoms, 5×5×5 k-mesh, further k-points of its own for the field's response): 29 s on 16 vCPUs (AMD EPYC).", "pydefect, finite-size charge corrections, 34 runs: 2 to 4 s each on 4 vCPUs, summing to 77 s.", "Its runs, timed or not, include those on the perfect crystal, and the semilocal search for the defect's structures."]}}